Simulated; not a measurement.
{"formula": "Ag3Sn2Si3P6", "space_group": "I-43m", "property": "point defect", "of": {"defect": "Ag vacancy"}, "method": {"name": "DD-RSH-CAM supercell at one k-point, with the atoms held where r²SCAN left them after a search in PBEsol, and corrected for its size", "program": "VASP 6.6.1, with our DFT code for the band gap and the permittivities, and pydefect 0.10.1 for the correction", "known_error": "This sort of defect wasn't checked systematically, but donors' levels deeper than 0.1 eV were 0.4 eV from measured ones on average, and anion vacancies' 0.2 eV."}, "notes": ["Those differ slightly, which adds to the error of any difference between the runs, and can by itself fail a check.", "Charges from +3 to −1 were calculated, in a supercell of 56 atoms whose images lie 10.4 Å apart. There, at one mean-value k-point, away from Γ, VASP relaxed eight defect structures with PBEsol, and then, with r²SCAN, the best at each charge that the defect held. A relaxation stops, often at its first step in the second functional, once it is predicted to gain under 4 meV more in the first or 8 meV in the second, and that gain is counted. One that runs out of steps may have up to 50 meV left. The size correction (after Kumagai and Oba) uses a static permittivity of 19.6, from our DFT code's perturbation theory with r²SCAN. That functional gives this crystal a direct gap of only 0.40 eV, so the permittivity is a rough one, from a coarse k-mesh that avoids the points of high symmetry.", "A shallow level's depth isn't the hybrid's own, since the model takes its mass and permittivity from the study in r²SCAN."], "caution": "Some of these results are doubtful; see the notes after them.", "structure": {"cell": {"a": 10.407}, "sites": [["Ag", "12e", 0.1966, 0, 0], ["Sn", "8c", 0.2053, 0.2053, 0.2053], ["Si", "12d", 0.25, 0.5, 0], ["P", "24g", 0.1257, 0.1257, 0.6266]], "relaxed_in": "r²SCAN", "starting_structure": "a measured one from the Crystallography Open Database"}, "values": {"host_band_gap_eV": 0.4, "stable_charges": [0, -1], "transition_levels": [{"charges": "0/-1", "above_valence_band_eV": 0.02, "below_conduction_band_eV": 0.38, "kind": "shallow acceptor"}]}, "ground_state": {"method": "r²SCAN", "program": "our DFT code", "energy_above_hull_meV_per_atom": 0, "magnetic_order": "none"}, "notes_on_the_results": {"notes": ["VASP then ran DD-RSH-CAM on two of the defect's structures and on the perfect cell, with the atoms held. Those are the states that were stable in r²SCAN or might become so, and the hybrid hasn't tested any other charge. The valence-band top is the perfect cell's highest level, moved by r²SCAN's step from its k-point to the true top, and the gap of 0.4 eV is DD-RSH-CAM's by our DFT code. These values leave out spin–orbit coupling, which hardly changes the ground state's gap. DD-RSH-CAM's share of exact exchange falls from 100% at short range to 5% at long range, which is the inverse of the crystal's electronic permittivity, and is half way between at 0.4 Å.", "As the Fermi level rises through the gap, the defect's charge goes from 0 to −1. (0/−1) is shallow: no deeper state of its hole was found, and a hydrogen-like model with a calculated band mass of 0.67 free-electron masses binds it by roughly 0.024 eV. No positive state was found to be stable in the gap.", "Counting from the valence-band top, the study from r²SCAN's energies, in HSE06's gap of 0.5 eV, has (0/−1) shallow, about 0.024 eV from the valence-band top by a hydrogen-like model.", "At a charge of −1, its 2 nearest P (at first 2.61 Å away) move about 0.1 Å inwards, its 4 nearest Ag (at first 2.89 Å away) move by under 0.05 Å on average, and its 2 nearest Sn (at first 3.02 Å away) move about 0.1 Å inwards.", "In DD-RSH-CAM some of the charge is in a band at a charge of 0, so that state is left out.", "These further numbers aren't settled. A state at a charge of 0 isn't counted, since some of the charge is in a band. If it is counted, then by DD-RSH-CAM's own states, at 0 and −1, (0/−1) lies 0.15 eV above the valence-band top. The energy of so spread a hole depends on the cell. At its one k-point, the perfect crystal's highest filled level lies 0.03 eV below the valence-band top, and the hole gains up to 0.09 eV by exchange with itself.", "The remaining notes are on the crystal's structure and ground state.", "In r²SCAN, a gap as narrow as this crystal's is often half the real one, or less."]}, "run_times": {"this_property": ["Our DFT code, r²SCAN DFPT permittivity and Born charges with their ground state (28 atoms, 4×4×4 k-mesh, further k-points of its own for the field's response): 4.1 min on 16 vCPUs (AMD EPYC).", "Our DFT code, RPA@r²SCAN dielectric matrix at one q-point with its ground state (28 atoms, 1 k-point, 2,351 empty bands, 100 eV screening cutoff): 59 s on 16 vCPUs (AMD EPYC).", "Our DFT code, DD-RSH-CAM single point (28 atoms, 3×3×3 k-mesh): 1.8 min on 16 vCPUs (AMD EPYC).", "Our DFT code, DD-RSH-CAM's screened stand-in single point with band energies (28 atoms, 3×3×3 k-mesh, bands at 2 k-points): 3.1 min on 16 vCPUs (AMD EPYC).", "Our DFT code, r²SCAN single point (28 atoms, 3×3×3 k-mesh): 10 s on 4 vCPUs (Intel Xeon 6975P-C).", "Our DFT code, HSE06 single point with band energies (28 atoms, 3×3×3 k-mesh, bands at 2 k-points): 2.4 min on 16 vCPUs (AMD EPYC).", "Our DFT code, r²SCAN single point with band energies (28 atoms, 32 k-points, bands at 4 k-points): 20 s on 4 vCPUs (AMD EPYC 9R45).", "Our DFT code, r²SCAN DFPT permittivity and Born charges with their ground state (28 atoms, 3×3×3 k-mesh): 5.4 min on 16 vCPUs (AMD EPYC).", "Our DFT code, r²SCAN DFPT Γ-point phonons with their ground state (28 atoms, 3×3×3 k-mesh): 3.0 min on one H100 GPU.", "pydefect, finite-size charge corrections, 8 runs: 2 to 3 s each on 4 vCPUs, summing to 22 s.", "Its runs, timed or not, include those on the perfect crystal, and the semilocal search for the defect's structures."]}}